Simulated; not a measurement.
{"material": "amorphous NbTaO₅ on InP", "family": "amorphous insulators on silicon, germanium and other cubic channels", "design": {"channel": "InP", "host": "Ta", "guest": "Nb", "share": 0.5, "nitrogen": 0}, "what": "one periodic stack of amorphous NbTaO₅ and InP(001), with two interfaces", "formula": "In48Nb19Ta19O107P40", "method": "A stack is periodic, with two abrupt interfaces on InP(001), and has no native oxide, interlayer, hydrogen or fixed charge. Both of the channel's faces end in In. The insulator has just enough extra anions to take the electrons of the faces' cut bonds. The insulator was melted and quenched between the faces by the learned potential PET-MAD, with every mass set to 25 u, under restraints that keep the channel whole, its back bonds free of anions, the anions apart and the film unpolarised. Then r²SCAN relaxed it for up to about eight steps at one k-point, with the channel's inner planes held, and lined up the two sides by the potentials at their atoms. The insulator's edges are medians over 6 cells of the glass alone, which PET-MAD quenched and r²SCAN relaxed. They are from PBE0 with 1/ε∞ of exact exchange, in one snapshot of PET-MAD's zero-point and 300 K vibrations. The channel's edges are HSE06's at r²SCAN's lattice, with the valence edge raised as spin–orbit coupling raises r²SCAN's. The code is our DFT code, but for the channel's lattice and spin–orbit shift and the glass's ε∞, which are VASP's.", "check_against_measurements": {"summary": "This method failed its check, against internal photoemission from one group on 12 channels and photoemission from seven groups on silicon. Between channels, a change in the insulator's conduction edge over the channel's valence edge was 0.68 eV off (root mean square), where 0.5 was allowed and predicting no change gives 0.70. A change of insulator was 0.69 eV off for electrons, against 0.64, and 0.87 for holes, against 0.92. Without silica, both were about twice as far off as predicting no change. Against internal photoemission, the conduction edges of insulators other than silica lay 0.5 eV too low on silicon, on average, and 0.5 eV too high on germanium. Barriers for holes were 0.7 eV too high on average, and Al₂O₃'s and HfO₂'s on silicon 0.9 to 2.3 eV too high. Nine of the alloy channels weren't compared, SiGe among them. The channel's gap, which the barrier for electrons subtracts, is unchecked, as are the density, the permittivity and the bonds.", "properties": {}}, "caveats": ["The potential feels no long-range field, and it sets where the ions near the interface end up, and so the interface's dipole. Melting eight pairs again in r²SCAN moved their mean barriers by up to 0.7 eV, and the standard errors leave that out.", "A stack has a gap if r²SCAN gives it over 0.3 eV at its one k-point. The others are averaged in, and the mean is unsound if they are the majority.", "By our own rule, a cell is partly crystallised if its cations' strongest Bragg peak is over half a perfect crystal's. Glassy ones have 0.15 to 0.4 of it, and some lie between.", "The hybrid's gaps of these glasses can miss those of real films by about 2 eV either way. Silica's is 9.9 eV against a measured 8.9 (Afanas'ev and Stesmans, 2000)."], "this_stack": {"electron_barrier_ev": 1.454, "hole_barrier_ev": 2.305, "r2scan_gap_at_one_k_point_ev": 1.831}, "mean_of_all_stacks": {"electron_barrier_ev": 1.304, "hole_barrier_ev": 2.455, "percent_with_a_gap": 100.0}, "partly_crystallised": false, "strongest_bragg_peak_of_the_cations": 0.242, "mean_atom_of_the_channel_faces": {"bonds_to_insulator_anions": 2.5, "bonds_to_insulator_cations": 0.188, "bonds_along_the_face": 0.0, "share_with_under_four_bonds": 0.0}, "largest_force_left_ev_angstrom": 0.082, "quench_ps": 14.4, "structure_from_learned_potential": {"lattice_angstrom": [[11.81, 0.0, 0.0], [0.0, 11.81, 0.0], [0.0, 0.0, 35.151]], "sites_fractional": [["In", 0.9953, 0.0295, 0.4219], ["In", 0.2904, 0.2931, 0.4202], ["In", 0.0076, 0.5184, 0.4142], ["In", 0.2422, 0.7347, 0.4172], ["In", 0.5196, 0.028, 0.4225], ["In", 0.7496, 0.2722, 0.4224], ["In", 0.5147, 0.5048, 0.4177], ["In", 0.7291, 0.7323, 0.421], ["P", 0.1323, 0.3775, 0.3795], ["P", 0.3826, 0.1373, 0.3792], ["P", 0.1196, 0.8825, 0.3831], ["P", 0.3796, 0.6243, 0.3765], ["P", 0.6254, 0.375, 0.3744], ["P", 0.8688, 0.1397, 0.3782], ["P", 0.6158, 0.8747, 0.3798], ["P", 0.8755, 0.6395, 0.3745], ["In", 0.0035, 0.2537, 0.3363], ["In", 0.2514, 0.0038, 0.3387], ["In", 0.0051, 0.7591, 0.3355], ["In", 0.2528, 0.5015, 0.3354], ["In", 0.5023, 0.2519, 0.3339], ["In", 0.7482, 0.9985, 0.3378], ["In", 0.4995, 0.7523, 0.3352], ["In", 0.7553, 0.504, 0.3358], ["P", 0.125, 0.125, 0.294], ["P", 0.375, 0.375, 0.294], ["P", 0.125, 0.625, 0.294], ["P", 0.375, 0.875, 0.294], ["P", 0.625, 0.125, 0.294], ["P", 0.875, 0.375, 0.294], ["P", 0.625, 0.625, 0.294], ["P", 0.875, 0.875, 0.294], ["In", 0.0, 0.0, 0.252], ["In", 0.25, 0.25, 0.252], ["In", 0.0, 0.5, 0.252], ["In", 0.25, 0.75, 0.252], ["In", 0.5, 0.0, 0.252], ["In", 0.75, 0.25, 0.252], ["In", 0.5, 0.5, 0.252], ["In", 0.75, 0.75, 0.252], ["P", 0.125, 0.375, 0.21], ["P", 0.375, 0.125, 0.21], ["P", 0.125, 0.875, 0.21], ["P", 0.375, 0.625, 0.21], ["P", 0.625, 0.375, 0.21], ["P", 0.875, 0.125, 0.21], ["P", 0.625, 0.875, 0.21], ["P", 0.875, 0.625, 0.21], ["In", 0.0, 0.25, 0.168], ["In", 0.25, 0.0, 0.168], ["In", 0.0, 0.75, 0.168], ["In", 0.25, 0.5, 0.168], ["In", 0.5, 0.25, 0.168], ["In", 0.75, 0.0, 0.168], ["In", 0.5, 0.75, 0.168], ["In", 0.75, 0.5, 0.168], ["P", 0.125, 0.125, 0.126], ["P", 0.375, 0.375, 0.126], ["P", 0.125, 0.625, 0.126], ["P", 0.375, 0.875, 0.126], ["P", 0.625, 0.125, 0.126], ["P", 0.875, 0.375, 0.126], ["P", 0.625, 0.625, 0.126], ["P", 0.875, 0.875, 0.126], ["In", 0.0071, 0.993, 0.0837], ["In", 0.251, 0.2492, 0.0865], ["In", 0.0045, 0.5003, 0.0827], ["In", 0.2505, 0.7489, 0.0826], ["In", 0.5025, 0.9982, 0.0848], ["In", 0.7482, 0.2517, 0.0839], ["In", 0.5018, 0.5025, 0.0824], ["In", 0.7489, 0.7504, 0.0831], ["P", 0.1432, 0.3797, 0.0447], ["P", 0.3743, 0.1252, 0.0458], ["P", 0.1264, 0.8683, 0.0378], ["P", 0.3787, 0.6273, 0.0397], ["P", 0.6309, 0.3795, 0.0362], ["P", 0.8739, 0.1201, 0.0463], ["P", 0.6325, 0.8854, 0.0419], ["P", 0.8808, 0.6335, 0.0409], ["In", 0.0121, 0.2426, 0.0118], ["In", 0.2563, 0.9998, 0.0003], ["In", 0.9711, 0.7736, 0.9914], ["In", 0.2627, 0.5028, 0.993], ["In", 0.4814, 0.2604, 0.0031], ["In", 0.7774, 0.9912, 0.9963], ["In", 0.4978, 0.7701, 0.0018], ["In", 0.7899, 0.4831, 0.9985], ["O", 0.1419, 0.109, 0.4433], ["Ta", 0.3422, 0.4126, 0.5043], ["Nb", 0.2205, 0.4005, 0.7046], ["O", 0.3547, 0.8897, 0.8239], ["Nb", 0.7809, 0.0998, 0.568], ["O", 0.5078, 0.3924, 0.5143], ["O", 0.1754, 0.7946, 0.8666], ["O", 0.7945, 0.8251, 0.8154], ["O", 0.6818, 0.1595, 0.7478], ["O", 0.1948, 0.7191, 0.5881], ["O", 0.0295, 0.5201, 0.9014], ["O", 0.1516, 0.8875, 0.7777], ["O", 0.9529, 0.6961, 0.8643], ["O", 0.928, 0.3727, 0.9837], ["Ta", 0.8898, 0.9583, 0.8083], ["O", 0.2379, 0.181, 0.7824], ["O", 0.8699, 0.4702, 0.7838], ["O", 0.8314, 0.9875, 0.6099], ["Ta", 0.093, 0.1087, 0.5792], ["O", 0.6391, 0.3606, 0.5818], ["O", 0.3816, 0.0377, 0.4642], ["O", 0.3921, 0.2774, 0.9058], ["Ta", 0.9297, 0.4582, 0.6619], ["O", 0.4289, 0.7566, 0.8832], ["O", 0.3047, 0.5626, 0.5093], ["O", 0.1993, 0.2102, 0.5975], ["O", 0.6237, 0.4165, 0.8603], ["O", 0.3498, 0.3658, 0.7375], ["Nb", 0.4781, 0.3484, 0.8664], ["O", 0.2365, 0.5648, 0.7095], ["Nb", 0.2149, 0.8238, 0.5486], ["O", 0.9371, 0.1465, 0.567], ["O", 0.9978, 0.091, 0.8038], ["O", 0.5342, 0.152, 0.9604], ["O", 0.6681, 0.1479, 0.6012], ["O", 0.5593, 0.0025, 0.8191], ["O", 0.7267, 0.2828, 0.8096], ["Ta", 0.5681, 0.2731, 0.6207], ["Ta", 0.9131, 0.0216, 0.6534], ["Ta", 0.0665, 0.9132, 0.731], ["O", 0.6409, 0.864, 0.8789], ["Nb", 0.6586, 0.3626, 0.5267], ["O", 0.5502, 0.2148, 0.8473], ["O", 0.9041, 0.2407, 0.7421], ["O", 0.7684, 0.0609, 0.8148], ["O", 0.0048, 0.9064, 0.8416], ["Ta", 0.3207, 0.3245, 0.6087], ["O", 0.1361, 0.6183, 0.4437], ["O", 0.747, 0.986, 0.5324], ["O", 0.8483, 0.3288, 0.6646], ["O", 0.923, 0.9203, 0.7585], ["O", 0.0922, 0.5747, 0.9847], ["Nb", 0.0379, 0.2071, 0.7638], ["Ta", 0.2319, 0.1056, 0.4856], ["Ta", 0.1471, 0.6958, 0.6975], ["O", 0.4014, 0.91, 0.9768], ["O", 0.0851, 0.6647, 0.6505], ["O", 0.177, 0.4109, 0.4882], ["O", 0.8257, 0.099, 0.9514], ["O", 0.6247, 0.2513, 0.6708], ["O", 0.4516, 0.498, 0.8921], ["Ta", 0.7017, 0.7008, 0.8053], ["Ta", 0.7483, 0.4308, 0.8268], ["O", 0.458, 0.3956, 0.6262], ["O", 0.6629, 0.1142, 0.4459], ["O", 0.8314, 0.6642, 0.4645], ["O", 0.7147, 0.3918, 0.7255], ["Nb", 0.3591, 0.2692, 0.7799], ["O", 0.2704, 0.3179, 0.6637], ["O", 0.079, 0.1595, 0.963], ["O", 0.0882, 0.9531, 0.9172], ["O", 0.6613, 0.5257, 0.7882], ["Ta", 0.4335, 0.637, 0.9171], ["O", 0.777, 0.8848, 0.4493], ["O", 0.6214, 0.9369, 0.9483], ["O", 0.1379, 0.9555, 0.5733], ["O", 0.728, 0.2145, 0.5315], ["O", 0.4328, 0.1978, 0.6068], ["O", 0.344, 0.3412, 0.9764], ["O", 0.8638, 0.5531, 0.6987], ["Ta", 0.0323, 0.8205, 0.892], ["Ta", 0.0246, 0.4744, 0.9521], ["O", 0.1266, 0.3229, 0.738], ["O", 0.01, 0.7355, 0.936], ["O", 0.8573, 0.4341, 0.8662], ["Ta", 0.4092, 0.8924, 0.4907], ["O", 0.3113, 0.2442, 0.4808], ["O", 0.7592, 0.6859, 0.9104], ["O", 0.3678, 0.7922, 0.4544], ["O", 0.7587, 0.6056, 0.8443], ["O", 0.9703, 0.1362, 0.8862], ["O", 0.7509, 0.6854, 0.7537], ["O", 0.5596, 0.7602, 0.8144], ["O", 0.9749, 0.5168, 0.4842], ["O", 0.3768, 0.8206, 0.5393], ["Nb", 0.7486, 0.0072, 0.4773], ["O", 0.6999, 0.3601, 0.4718], ["O", 0.388, 0.4203, 0.4473], ["O", 0.1507, 0.3727, 0.9497], ["O", 0.1783, 0.2431, 0.8883], ["O", 0.7532, 0.4927, 0.5248], ["Ta", 0.9747, 0.0565, 0.9388], ["O", 0.3804, 0.3629, 0.8247], ["Nb", 0.7453, 0.2393, 0.7086], ["O", 0.0361, 0.0949, 0.6326], ["O", 0.0789, 0.0728, 0.7316], ["O", 0.3211, 0.3593, 0.5553], ["Nb", 0.1247, 0.5583, 0.4973], ["O", 0.8627, 0.5325, 0.9453], ["O", 0.8598, 0.4238, 0.4301], ["O", 0.963, 0.5136, 0.6127], ["Nb", 0.2021, 0.9043, 0.8281], ["O", 0.964, 0.9543, 0.9817], ["Nb", 0.6315, 0.1455, 0.8039], ["O", 0.086, 0.5555, 0.5504], ["O", 0.2222, 0.4727, 0.6122], ["Ta", 0.2601, 0.2518, 0.9357], ["O", 0.6516, 0.5797, 0.4438], ["O", 0.0549, 0.2854, 0.8145], ["Nb", 0.115, 0.5771, 0.6022], ["Nb", 0.0814, 0.1736, 0.8518], ["O", 0.3082, 0.6118, 0.9467], ["O", 0.1375, 0.1418, 0.5266], ["Ta", 0.7807, 0.5247, 0.7459], ["O", 0.7905, 0.8197, 0.9742], ["Nb", 0.8777, 0.5817, 0.8895], ["O", 0.1969, 0.8455, 0.7002], ["O", 0.8207, 0.1094, 0.6835], ["O", 0.457, 0.9955, 0.8919], ["O", 0.891, 0.0672, 0.4699], ["O", 0.1889, 0.0517, 0.8462], ["O", 0.5616, 0.9244, 0.4807], ["Nb", 0.4841, 0.0138, 0.9429], ["O", 0.3021, 0.1048, 0.9526], ["O", 0.4862, 0.1822, 0.7755], ["Nb", 0.5073, 0.8831, 0.8501], ["O", 0.8757, 0.9059, 0.9045], ["O", 0.0373, 0.7295, 0.731], ["O", 0.2478, 0.9522, 0.5062], ["O", 0.0736, 0.4327, 0.678], ["O", 0.5424, 0.6802, 0.9531], ["Nb", 0.7437, 0.8347, 0.9215], ["O", 0.9756, 0.9069, 0.6827], ["O", 0.1457, 0.7399, 0.5126], ["Nb", 0.8015, 0.5154, 0.4725]]}, "structure_after_r2scan": {"lattice_angstrom": [[11.81, 0.0, 0.0], [0.0, 11.81, 0.0], [0.0, 0.0, 35.151]], "sites_fractional": [["In", 0.9934, 0.0232, 0.4221], ["In", 0.282, 0.2867, 0.4218], ["In", 0.0031, 0.5091, 0.4158], ["In", 0.2425, 0.7302, 0.4171], ["In", 0.5166, 0.0213, 0.4218], ["In", 0.7459, 0.262, 0.4213], ["In", 0.5121, 0.4959, 0.4177], ["In", 0.7294, 0.7235, 0.4221], ["P", 0.1291, 0.3731, 0.3798], ["P", 0.3793, 0.1348, 0.3799], ["P", 0.1193, 0.8787, 0.3835], ["P", 0.3792, 0.6192, 0.3766], ["P", 0.6237, 0.3697, 0.374], ["P", 0.869, 0.1336, 0.3778], ["P", 0.6145, 0.8678, 0.3804], ["P", 0.8755, 0.6347, 0.3757], ["In", 0.0012, 0.2506, 0.3361], ["In", 0.2502, 0.0019, 0.3388], ["In", 0.0032, 0.7563, 0.3359], ["In", 0.2499, 0.4981, 0.3356], ["In", 0.4984, 0.2483, 0.3339], ["In", 0.7453, 0.9941, 0.338], ["In", 0.4975, 0.7497, 0.3351], ["In", 0.7531, 0.5016, 0.3361], ["P", 0.125, 0.125, 0.294], ["P", 0.375, 0.375, 0.294], ["P", 0.125, 0.625, 0.294], ["P", 0.375, 0.875, 0.294], ["P", 0.625, 0.125, 0.294], ["P", 0.875, 0.375, 0.294], ["P", 0.625, 0.625, 0.294], ["P", 0.875, 0.875, 0.294], ["In", 0.0, 0.0, 0.252], ["In", 0.25, 0.25, 0.252], ["In", 0.0, 0.5, 0.252], ["In", 0.25, 0.75, 0.252], ["In", 0.5, 0.0, 0.252], ["In", 0.75, 0.25, 0.252], ["In", 0.5, 0.5, 0.252], ["In", 0.75, 0.75, 0.252], ["P", 0.125, 0.375, 0.21], ["P", 0.375, 0.125, 0.21], ["P", 0.125, 0.875, 0.21], ["P", 0.375, 0.625, 0.21], ["P", 0.625, 0.375, 0.21], ["P", 0.875, 0.125, 0.21], ["P", 0.625, 0.875, 0.21], ["P", 0.875, 0.625, 0.21], ["In", 0.0, 0.25, 0.168], ["In", 0.25, 0.0, 0.168], ["In", 0.0, 0.75, 0.168], ["In", 0.25, 0.5, 0.168], ["In", 0.5, 0.25, 0.168], ["In", 0.75, 0.0, 0.168], ["In", 0.5, 0.75, 0.168], ["In", 0.75, 0.5, 0.168], ["P", 0.125, 0.125, 0.126], ["P", 0.375, 0.375, 0.126], ["P", 0.125, 0.625, 0.126], ["P", 0.375, 0.875, 0.126], ["P", 0.625, 0.125, 0.126], ["P", 0.875, 0.375, 0.126], ["P", 0.625, 0.625, 0.126], ["P", 0.875, 0.875, 0.126], ["In", 0.003, 0.9951, 0.0832], ["In", 0.2518, 0.2483, 0.0869], ["In", 0.003, 0.5, 0.0828], ["In", 0.2494, 0.749, 0.0826], ["In", 0.503, 0.9975, 0.085], ["In", 0.7485, 0.2497, 0.0833], ["In", 0.5016, 0.5009, 0.0823], ["In", 0.7489, 0.7494, 0.0832], ["P", 0.1389, 0.3743, 0.045], ["P", 0.371, 0.1209, 0.0459], ["P", 0.1192, 0.8643, 0.0379], ["P", 0.3733, 0.6215, 0.0397], ["P", 0.6236, 0.3736, 0.0353], ["P", 0.8637, 0.1121, 0.0441], ["P", 0.628, 0.8805, 0.0416], ["P", 0.875, 0.6266, 0.0405], ["In", 0.0066, 0.2367, 0.0131], ["In", 0.253, 0.9935, 0.0023], ["In", 0.961, 0.7674, 0.9921], ["In", 0.2541, 0.4926, 0.9942], ["In", 0.4729, 0.2532, 0.0011], ["In", 0.7622, 0.9786, 0.9925], ["In", 0.4926, 0.7632, 0.002], ["In", 0.782, 0.4764, 0.9981], ["O", 0.1403, 0.0993, 0.4443], ["Ta", 0.3422, 0.3994, 0.5042], ["Nb", 0.2055, 0.3858, 0.7062], ["O", 0.3308, 0.8703, 0.8248], ["Nb", 0.7751, 0.0769, 0.567], ["O", 0.5055, 0.3797, 0.5151], ["O", 0.1495, 0.7742, 0.8674], ["O", 0.7676, 0.8074, 0.8142], ["O", 0.6647, 0.1353, 0.7454], ["O", 0.1943, 0.7014, 0.5861], ["O", 0.0121, 0.5023, 0.8991], ["O", 0.1288, 0.8531, 0.7781], ["O", 0.9292, 0.6758, 0.8645], ["O", 0.9216, 0.367, 0.9856], ["Ta", 0.8697, 0.9364, 0.8069], ["O", 0.2197, 0.1654, 0.7851], ["O", 0.8466, 0.4586, 0.7767], ["O", 0.8233, 0.9662, 0.6086], ["Ta", 0.0876, 0.09, 0.5793], ["O", 0.6337, 0.3357, 0.5812], ["O", 0.3829, 0.0287, 0.4646], ["O", 0.38, 0.2632, 0.9048], ["Ta", 0.9196, 0.4517, 0.6647], ["O", 0.4033, 0.7366, 0.8826], ["O", 0.3018, 0.5486, 0.5113], ["O", 0.1879, 0.1955, 0.5993], ["O", 0.6131, 0.3969, 0.8573], ["O", 0.3263, 0.3442, 0.7405], ["Nb", 0.4671, 0.335, 0.8659], ["O", 0.2394, 0.5473, 0.7118], ["Nb", 0.2178, 0.8091, 0.5482], ["O", 0.9321, 0.1253, 0.5668], ["O", 0.9805, 0.0667, 0.8027], ["O", 0.5229, 0.1429, 0.9584], ["O", 0.6541, 0.1208, 0.5977], ["O", 0.5407, 0.9819, 0.8193], ["O", 0.7064, 0.264, 0.8055], ["Ta", 0.5591, 0.2479, 0.6186], ["Ta", 0.9039, 0.9973, 0.6527], ["Ta", 0.0475, 0.8776, 0.7305], ["O", 0.6125, 0.8345, 0.8802], ["Nb", 0.6578, 0.3435, 0.5257], ["O", 0.5347, 0.1971, 0.846], ["O", 0.8846, 0.2126, 0.7424], ["O", 0.7496, 0.0425, 0.8132], ["O", 0.9803, 0.8838, 0.8408], ["Ta", 0.3118, 0.3077, 0.6076], ["O", 0.1388, 0.612, 0.4433], ["O", 0.7463, 0.9657, 0.531], ["O", 0.858, 0.314, 0.67], ["O", 0.9032, 0.8907, 0.7581], ["O", 0.0867, 0.5617, 0.9828], ["Nb", 0.0217, 0.1782, 0.7618], ["Ta", 0.2318, 0.0937, 0.4861], ["Ta", 0.1274, 0.6578, 0.6973], ["O", 0.3947, 0.903, 0.9781], ["O", 0.0791, 0.6501, 0.647], ["O", 0.1781, 0.4017, 0.4853], ["O", 0.8126, 0.0892, 0.9489], ["O", 0.6223, 0.2287, 0.6674], ["O", 0.4507, 0.4822, 0.8936], ["Ta", 0.6764, 0.6834, 0.8035], ["Ta", 0.7326, 0.4119, 0.8217], ["O", 0.4504, 0.3732, 0.6256], ["O", 0.6613, 0.1045, 0.4446], ["O", 0.8234, 0.6543, 0.4684], ["O", 0.6925, 0.3678, 0.7236], ["Nb", 0.3446, 0.2486, 0.7822], ["O", 0.2512, 0.3172, 0.6628], ["O", 0.0676, 0.1505, 0.9633], ["O", 0.0577, 0.9401, 0.9145], ["O", 0.6353, 0.5044, 0.7852], ["Ta", 0.4277, 0.6236, 0.9171], ["O", 0.7804, 0.877, 0.4478], ["O", 0.6114, 0.9274, 0.9478], ["O", 0.1373, 0.939, 0.5728], ["O", 0.726, 0.1946, 0.5302], ["O", 0.4187, 0.1769, 0.6059], ["O", 0.3305, 0.3294, 0.975], ["O", 0.8185, 0.5431, 0.6918], ["Ta", 0.0047, 0.8008, 0.8925], ["Ta", 0.0148, 0.4628, 0.9507], ["O", 0.1085, 0.2849, 0.7311], ["O", 0.9995, 0.7205, 0.9375], ["O", 0.8443, 0.4117, 0.8603], ["Ta", 0.4116, 0.8825, 0.4908], ["O", 0.3105, 0.2332, 0.4815], ["O", 0.7343, 0.6513, 0.9087], ["O", 0.3709, 0.7837, 0.4539], ["O", 0.7417, 0.5843, 0.8402], ["O", 0.9556, 0.1271, 0.8852], ["O", 0.7158, 0.6706, 0.7511], ["O", 0.5339, 0.7398, 0.814], ["O", 0.9758, 0.5072, 0.4798], ["O", 0.3788, 0.808, 0.5391], ["Nb", 0.7465, 0.9973, 0.4762], ["O", 0.6919, 0.3454, 0.4714], ["O", 0.3873, 0.4102, 0.4478], ["O", 0.1361, 0.3572, 0.947], ["O", 0.1667, 0.2233, 0.8862], ["O", 0.7551, 0.4709, 0.5252], ["Ta", 0.9632, 0.052, 0.9385], ["O", 0.3667, 0.3501, 0.8252], ["Nb", 0.7356, 0.2164, 0.7085], ["O", 0.0297, 0.0668, 0.6325], ["O", 0.0611, 0.0387, 0.7317], ["O", 0.3152, 0.3401, 0.5547], ["Nb", 0.1257, 0.5492, 0.4956], ["O", 0.8496, 0.5116, 0.943], ["O", 0.851, 0.4149, 0.4297], ["O", 0.9642, 0.4852, 0.6144], ["Nb", 0.1776, 0.8796, 0.8283], ["O", 0.9471, 0.9448, 0.9805], ["Nb", 0.6122, 0.1252, 0.8029], ["O", 0.0734, 0.5467, 0.5478], ["O", 0.2154, 0.4583, 0.6091], ["Ta", 0.2475, 0.2386, 0.9344], ["O", 0.6495, 0.5697, 0.4445], ["O", 0.0345, 0.2634, 0.811], ["Nb", 0.108, 0.5619, 0.5994], ["Nb", 0.0664, 0.157, 0.8501], ["O", 0.3073, 0.5971, 0.9481], ["O", 0.1379, 0.1272, 0.5275], ["Ta", 0.7469, 0.51, 0.7415], ["O", 0.7749, 0.7985, 0.9739], ["Nb", 0.8575, 0.5552, 0.8867], ["O", 0.1768, 0.8084, 0.7017], ["O", 0.8128, 0.0911, 0.6812], ["O", 0.4401, 0.9768, 0.892], ["O", 0.8883, 0.0594, 0.4697], ["O", 0.1639, 0.0272, 0.8463], ["O", 0.5642, 0.9165, 0.4809], ["Nb", 0.4736, 0.003, 0.9424], ["O", 0.2896, 0.0937, 0.9527], ["O", 0.4692, 0.1597, 0.7737], ["Nb", 0.4849, 0.8638, 0.8502], ["O", 0.8437, 0.8679, 0.9024], ["O", 0.0129, 0.6968, 0.7295], ["O", 0.2506, 0.9407, 0.5065], ["O", 0.0547, 0.4651, 0.692], ["O", 0.5389, 0.6847, 0.9506], ["Nb", 0.7165, 0.7995, 0.9227], ["O", 0.9577, 0.8785, 0.6819], ["O", 0.1483, 0.7287, 0.5113], ["Nb", 0.7953, 0.5044, 0.4725]]}, "definitions": "The barrier for holes is the channel's valence edge less the insulator's, and that for electrons is the insulator's conduction edge less the channel's. By our own rule, the glass's valence edge passes over one filled level for every 20 anions, which in oxides usually puts it 0.2 to 0.7 eV under the highest, and with nitrogen can put it further. Its conduction edge passes over up to as many empty levels that are spread over fewer than ten atoms.", "run_times": ["r²SCAN and HSE06 on the channel's crystal in our DFT code (8 atoms): 28 s on 16 vCPUs (AMD EPYC).", "melt, quench and vibrations of the glass with PET-MAD, 6 runs (98 atoms): 1,525 to 1,622 s each on 4 vCPUs (AMD EPYC).", "r²SCAN relaxation of the glass in our DFT code, 6 runs (98 atoms): 204 to 607 s each on 16 vCPUs (AMD EPYC, Intel Xeon).", "levels of the glass in our DFT code, once with HSE06 and twice with dielectric-dependent PBE0, 6 runs (98 atoms): 235 to 574 s each on 16 vCPUs (AMD EPYC, Intel Xeon).", "melt and quench of the insulator on the channel with PET-MAD, 10 runs (233 atoms): 702 to 1,533 s each on 16 vCPUs (AMD EPYC, Intel Xeon).", "r²SCAN relaxation of the stack in our DFT code, 10 runs (233 atoms): 238 to 518 s each on 16 vCPUs (AMD EPYC, Intel Xeon)."]}